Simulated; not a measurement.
{"formula": "CaMnF6", "space_group": "C2/m", "property": "electric field gradients and quadrupole couplings", "method": {"name": "r²SCAN+U (U = 1.7 eV on Mn)", "program": "dft", "known_error": "In our tests on 74 crystals, none a known magnet or with a U, 83 quadrupole couplings lay typically 10% from the measured ones, but small ones can be far off, and in four salts with nearly degenerate d orbitals Fe's Mössbauer splittings were mostly 1.6 to 3 times too large."}, "notes": ["The gradients are for atoms at rest. Vzz is the tensor's principal value of largest size. A coupling is the size of eQVzz/h, for the isotope's tabulated quadrupole moment Q (Stone, IAEA, INDC(NDS)-0833, 2021). A site's number counts its element's sites in the structure's order.", "The gradients are those of the magnetic state, whose order, uneven filling of the orbitals or slight distortion can give a site a gradient or an asymmetry that the structure's symmetry forbids. Where it makes a site's atoms differ, the largest is given. An NQR line leaves out the hyperfine field of that order, which would split it.", "The remaining notes are on the crystal's structure and ground state.", "In our tests on five chlorides and bromides, the gap in r²SCAN with a U was up to 1.5 eV too narrow. We have tested no fluoride, whose gap may be several eV too narrow.", "r²SCAN+U can choose the wrong magnetic order, or give one to a crystal that really has none."], "caution": "Some of these results are doubtful; see the notes after them.", "structure": {"cell": {"a": 9.417, "b": 5.731, "c": 5.469, "beta": 124.72}, "sites": [["Ca", "2a", 0, 0, 0], ["Mn", "2d", 0, 0.5, 0.5], ["F", "4i", 0.2798, 0, 0.3948], ["F", "8j", 0.0558, 0.2771, 0.7746]], "relaxed_in": "r²SCAN+U (U = 1.7 eV on Mn)", "starting_structure": "a calculated one from the Alexandria database"}, "values": {"sites": {"Ca": {"Vzz_1e21_V_per_m2": 0.38, "asymmetry": 0.1, "isotope": "43Ca", "quadrupole_coupling_size_MHz": 0.37, "highest_NQR_line_MHz": 0.079}, "Mn": {"Vzz_1e21_V_per_m2": -0.043, "asymmetry": 0.95, "Vzz_axis": "along b", "isotope": "55Mn", "quadrupole_coupling_size_MHz": 0.344, "highest_NQR_line_MHz": 0.092}, "F1": {"Vzz_1e21_V_per_m2": 14.2, "asymmetry": 0.08}, "F2": {"Vzz_1e21_V_per_m2": 14.4, "asymmetry": 0.03}}}, "ground_state": {"method": "r²SCAN+U", "program": "dft", "energy_above_hull_meV_per_atom": 6, "magnetic_order": "antiferromagnetic", "kind_of_order_is_decided_in_this_method": false}, "notes_on_the_results": {"notes": ["By Löwdin's projections, Mn's d orbitals hold 4.73 electrons, and dxy + dx²−y² − (dxz + dyz)/2 − dz² is 0.00, with z along the axis of Vzz. These counts move charge from anions to cations, so they compare only between sites with like neighbours, and to about 0.03 electron. A positive imbalance makes Vzz more positive, but uneven p orbitals, which aren't counted, often outweigh it.", "Where the asymmetry is near 1, Vzz's sign and axis say little.", "The remaining notes are on the crystal's structure and ground state.", "The crystal's relaxation moved far from the starting structure.", "The crystal lies 6 meV per atom above another structure of this formula, one from the Materials Project in space group R-3.", "The magnetic order is undecided, since the lowest states are too close to rank with confidence.", "The gap depends on the order: in r²SCAN+U and on the same k-points, another state, with a net moment of 3.0 μB per formula unit, has a gap that is 0.08 eV narrower."]}, "run_times": {"this_property": ["r²SCAN+U single point with electric field gradients (16 atoms, 192 k-points, spin-polarised): 42 s on 16 vCPUs (Intel Xeon).", "r²SCAN+U single point (16 atoms, 192 k-points, spin-polarised): 35 s on 16 vCPUs (AMD EPYC).", "Together these used 21 vCPU-minutes."]}}